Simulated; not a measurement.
{"formula": "CuScSe2", "space_group": "C2/m", "property": "phonon spectrum", "method": {"name": "harmonic phonons by finite displacements in r²SCAN", "program": "The DFT code for the forces and phonopy 4.13 for the interpolation, with our own scripts for the force constants and sums", "known_error": "In our tests of r²SCAN on insulators without moments, the highest optical frequency at Γ, without any longitudinal shift, was typically 1.3% from the measured one (91 crystals) and the entropy at 298 K 1.2% (62), with nine in ten within about 6 and 4%, but one soft polar mode was 30% too low."}, "notes": ["The force constants are from frozen waves at 6 distinct wavevectors, on a superlattice that is at least 7 Å across.", "The LO–TO splitting is from Born charges and ε∞ found by perturbation theory with r²SCAN.", "The optical frequencies at Γ are without the shift of the longitudinal modes.", "On a superlattice under 10 Å across the displacements may be off by 5% or more, since it has few of the long waves on which they rest.", "The sums over the modes are given whether or not the crystal survives to each temperature, and leave out anharmonicity and thermal expansion.", "An instability between the calculated wavevectors could be missed, as could a weak one to a uniform strain.", "The Debye temperature is that of a Debye spectrum with the same mean frequency, and can lie far from the usual one, which rests on the sound waves.", "The dispersion's lines are in the reciprocal axes of the conventional cell, and run from Γ up to the wave that doubles the primitive cell. A point with * is interpolated, which is least sure for the lowest branches, and can make a real mode imaginary. At ζ = 0 the longitudinal modes have their shift for that direction. On a superlattice under 10 Å across, a low mode with * can be off by half or more, as one was in our test of HfVGe.", "Wavevectors q are in the reciprocal axes of the conventional cell.", "The remaining notes are on the crystal's structure and ground state.", "r²SCAN puts Cu's and Ag's filled d levels too high, so such a compound's gap is typically 0.6 to 1.1 eV too narrow, and can close."], "structure": {"cell": {"a": 14.279, "b": 3.897, "c": 6.72, "beta": 117.37}, "sites": [["Cu", "4i", 0.061, 0, 0.3972], ["Sc", "4i", 0.2572, 0, 0.2658], ["Se", "4i", 0.1302, 0, 0.8047], ["Se", "4i", 0.3734, 0, 0.7131]], "relaxed_in": "r²SCAN", "starting_structure": "a calculated one from the Materials Project"}, "values": {"has_imaginary_modes": false, "highest_frequency_cm-1": 296, "optical_frequencies_at_gamma_cm-1": [72, 82, 93, 94, 95, 110, 122, 129, 139, 171, 175, 178, 180, 189, 193, 196, 198, 198, 214, 262, 268], "highest_longitudinal_frequency_at_gamma_cm-1": 293, "frequencies_at_zone_boundary_cm-1": {"q = (1, 0, 0)": [39, 42, 73, 82, 92, 92, 93, 99, 107, 121, 130, 131, 164, 167, 178, 186, 192, 192, 193, 198, 199, 210, 275, 296], "q = (0, 0, 1/2)": [45, 49, 66, 67, 89, 90, 93, 94, 94, 120, 140, 160, 168, 179, 181, 181, 182, 188, 201, 207, 230, 234, 246, 263], "q = (1, 0, 1/2)": [57, 59, 72, 80, 84, 88, 94, 98, 110, 122, 137, 140, 164, 171, 178, 179, 189, 191, 201, 210, 218, 222, 270, 275], "q = (1/2, 1/2, 1/2)": [69, 78, 82, 86, 94, 97, 112, 112, 114, 115, 146, 154, 170, 172, 180, 180, 188, 191, 196, 204, 214, 218, 262, 273], "q = (1/2, 1/2, 0)": [71, 84, 85, 94, 94, 99, 106, 112, 114, 120, 157, 167, 169, 173, 180, 180, 193, 196, 212, 215, 217, 225, 244, 250]}, "dispersion_cm-1": {"(ζ, 0, 0)": {"ζ = 0": [0, 0, 0, 72, 82, 93, 94, 95, 111, 122, 130, 139, 171, 175, 178, 181, 189, 194, 196, 198, 199, 214, 262, 293], "ζ = 1/4*": [14, 15, 31, 72, 85, 93, 93, 94, 110, 123, 131, 138, 170, 174, 178, 182, 190, 194, 196, 198, 199, 214, 264, 293], "ζ = 1/2*": [27, 28, 59, 72, 88, 92, 93, 94, 108, 124, 131, 136, 169, 170, 178, 184, 191, 191, 197, 197, 199, 212, 269, 294], "ζ = 3/4*": [35, 38, 73, 82, 84, 92, 93, 98, 106, 123, 131, 132, 166, 167, 178, 186, 190, 191, 195, 197, 199, 211, 274, 295], "ζ = 1": [39, 42, 73, 82, 92, 92, 93, 99, 107, 121, 130, 131, 164, 167, 178, 186, 192, 192, 193, 198, 199, 210, 275, 296]}, "(0, ζ, 0)": {"ζ = 0": [0, 0, 0, 72, 82, 93, 94, 95, 110, 122, 129, 139, 175, 176, 178, 180, 189, 193, 198, 198, 214, 262, 268, 268], "ζ = 1/4*": [50, 57, 83, 87, 91, 93, 104, 107, 113, 123, 134, 141, 164, 169, 186, 191, 193, 197, 202, 212, 217, 241, 242, 267], "ζ = 1/2*": [72, 81, 84, 92, 98, 98, 105, 113, 116, 118, 157, 166, 171, 173, 178, 180, 194, 195, 212, 216, 218, 225, 242, 251], "ζ = 3/4*": [65, 71, 75, 86, 91, 95, 104, 104, 117, 124, 143, 143, 160, 177, 185, 186, 196, 200, 201, 206, 218, 236, 248, 256], "ζ = 1": [39, 42, 73, 82, 92, 92, 93, 99, 107, 121, 130, 131, 164, 167, 178, 186, 192, 192, 193, 198, 199, 210, 275, 296]}, "(0, 0, ζ)": {"ζ = 0": [0, 0, 0, 72, 82, 93, 94, 95, 112, 122, 130, 139, 171, 175, 178, 186, 189, 196, 196, 198, 214, 245, 262, 281], "ζ = 1/8*": [16, 16, 26, 72, 81, 93, 94, 96, 103, 125, 131, 145, 171, 176, 178, 186, 189, 195, 197, 199, 214, 245, 261, 278], "ζ = 1/4*": [31, 32, 51, 71, 78, 91, 94, 94, 99, 124, 133, 154, 170, 177, 178, 185, 189, 191, 199, 203, 212, 245, 257, 271], "ζ = 3/8*": [42, 44, 65, 69, 81, 90, 92, 93, 99, 122, 137, 159, 169, 179, 179, 183, 185, 189, 200, 207, 217, 245, 247, 265], "ζ = 1/2": [45, 49, 66, 67, 89, 90, 93, 94, 94, 120, 140, 160, 168, 179, 181, 181, 182, 188, 201, 207, 230, 234, 246, 263]}}, "density_of_states": {"bin_width_cm-1": 20, "percent_of_modes": [0, 1, 3, 8, 17, 9, 6, 7, 8, 17, 11, 3, 4, 4, 0]}, "mean_frequency_cm-1": 152, "mean_frequency_by_element_cm-1": {"Cu": 119, "Sc": 189, "Se": 151}, "debye_temperature_of_the_mean_frequency_K": 292, "widest_gap_cm-1": 0, "zero_point_energy_meV_per_atom": 28.3, "vibrational_free_energy_meV_per_atom": {"50 K": 28, "100 K": 24, "200 K": 3, "298 K": -29, "600 K": -169, "1000 K": -415}, "vibrational_entropy_J_per_K_mol_atoms": {"50 K": 3.8, "100 K": 12.5, "200 K": 26.3, "298 K": 35.5, "600 K": 52.5, "1000 K": 65.1}, "isochoric_heat_capacity_J_per_K_mol_atoms": {"50 K": 8.0, "100 K": 16.8, "200 K": 22.3, "298 K": 23.7, "600 K": 24.6, "1000 K": 24.8}, "isochoric_specific_heat_at_298_K_J_per_g_K": 0.356, "mean_on_site_force_constant_N_per_m": {"Cu": 61, "Sc": 105, "Se": 120}, "rms_displacement_along_one_axis_at_298_K_Å": {"Cu": 0.115, "Sc": 0.094, "Se": 0.089}, "rms_displacement_along_one_axis_at_0_K_Å": {"Cu": 0.051, "Sc": 0.049, "Se": 0.041}, "rms_displacement_by_axis_at_298_K_Å": {"Cu": {"a": 0.111, "b": 0.116, "c": 0.119}, "Sc": {"a": 0.098, "b": 0.09, "c": 0.094}, "Se": {"a": 0.087, "b": 0.09, "c": 0.09}}}, "ground_state": {"method": "r²SCAN", "program": "dft", "energy_above_hull_meV_per_atom": 0, "magnetic_order": "none"}, "notes_on_the_results": {"notes": ["The zone's boundary is listed only where a wave doubles the cell. The softest mode there has 54% of its kinetic energy on Se, 29% on Cu and 17% on Sc, and moves the atoms mostly along b. Cu moves furthest.", "The spectrum has no gap wider than 6 cm⁻¹."]}, "run_times": {"this_property": ["r²SCAN single point, 65 runs: from 17 s (8 atoms, 384 k-points) to 49 s (16 atoms, 192 k-points) on 16 vCPUs (AMD EPYC), summing to 39 min.", "r²SCAN DFPT permittivity and Born charges with their ground state (8 atoms, 135 k-points, further k-points of its own for the field's response): 54 s on 16 vCPUs (AMD EPYC).", "phonopy, phonon spectrum and thermal properties from given force constants (8 atoms): 4 s on 4 vCPUs (AMD EPYC).", "phonopy, phonon density of states from given force constants (8 atoms): 2 s on 4 vCPUs (AMD EPYC).", "phonopy, phonon dispersion from given force constants (8 atoms): 2 s on 4 vCPUs (AMD EPYC).", "Together these used 11 vCPU-hours."]}}